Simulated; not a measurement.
{"formula": "Hf4Zr3N8", "space_group": "C2/m", "property": "band gap", "method": {"name": "HSE06, without phonons or spin–orbit coupling", "program": "dft", "known_error": "In our tests HSE06 closed several narrow gaps, of up to 0.3 eV, and an optical one of 0.75 eV. A zero can also be false where the real crystal has a lower symmetry."}, "notes": ["The calculation keeps the crystal's symmetry, so it could miss a gap that needs orbitals or charges to order, or atoms to pair."], "values": {"band_gap_eV": 0.0}, "structure": {"cell": {"a": 9.056, "b": 9.059, "c": 6.398, "beta": 134.91}, "sites": [["Hf", "2a", 0, 0, 0], ["Hf", "2c", 0, 0, 0.5], ["Hf", "4e", 0.25, 0.25, 0], ["Zr", "2d", 0, 0.5, 0.5], ["Zr", "4f", 0.25, 0.25, 0.5], ["N", "4g", 0, 0.2399, 0], ["N", "4h", 0, 0.2471, 0.5], ["N", "4i", 0.2369, 0, 0.4785], ["N", "4i", 0.2381, 0, 0.9957]], "relaxed_in": "r²SCAN", "starting_structure": "a calculated one from the Alexandria database"}, "ground_state": {"method": "r²SCAN", "program": "dft", "energy_above_hull_meV_per_atom": 32, "band_gap_eV": 0.0, "band_gap_with_spin_orbit_eV": 0.0, "magnetic_order": "none"}, "run_times": {"this_property": ["HSE06 single point with band energies (15 atoms, 75 k-points, bands at 10 k-points): 4.5 min on 16 vCPUs (AMD EPYC)."]}}